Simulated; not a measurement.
{"formula": "CdS", "space_group": "P6_3mc", "property": "point defect", "of": {"defect": "interstitial Cd"}, "method": {"name": "r²SCAN+rVV10 supercell at one k-point, searched from several starting structures in PBEsol, corrected for its size, and set against HSE06's band edges", "program": "VASP 6.6.1, with our DFT code for the band edges and the permittivity, and pydefect 0.10.1 for the correction", "known_error": "This sort of defect wasn't checked systematically, but donors' levels deeper than 0.1 eV were 0.4 eV from measured ones on average, and anion vacancies' 0.6 eV; formation energies were 0.5 eV off for Schottky and Frenkel pairs, nearly all in halides, and a like calculation of neutral oxygen vacancies was 0.8 eV off."}, "notes": ["Charges from +2 to 0 were calculated, in a supercell of 56 atoms whose images lie 11.0 Å apart. There, at one mean-value k-point, away from Γ, VASP relaxed nine defect structures with PBEsol, and then, with r²SCAN+rVV10, the best at each charge that the defect held. A relaxation stops, often at its first step in the second functional, once it is predicted to gain under 4 meV more in the first or 8 meV in the second, and that gain is counted. One that runs out of steps may have up to 50 meV left. The size correction (after Kumagai and Oba) uses a static permittivity of 8.7 to 9.0 by axis.", "The remaining notes are on the crystal's structure and ground state.", "A crystal with this formula and space group has been made, but this one began from another, predicted structure, and needn't have the same arrangement of atoms.", "The gap in r²SCAN+rVV10 is typically 20 to 30% too narrow, by our tests."], "caution": "Some of these results are doubtful; see the notes after them.", "values": {"host_band_gap_eV": 2.18, "stable_charges": [2, 1, 0], "further_charges_may_be_stable": true, "transition_levels": [{"charges": "+2/+1", "above_valence_band_eV": 1.76, "below_conduction_band_eV": 0.42}, {"charges": "+1/0", "above_valence_band_eV": 1.99, "below_conduction_band_eV": 0.2}], "formation_energy_with_fermi_level_at_valence_band_top_eV": {"+2": -1.39, "+1": 0.37, "0": 2.36}, "formation_energy_with_fermi_level_in_mid_gap_eV": 0.8, "growth_for_these_energies": {"favours_the_defect": "most", "chemical_potentials_from_elements_at_0_K_eV": {"Cd": 0.0}, "in_equilibrium_with": ["elemental Cd"]}, "opposite_growth": {"chemical_potentials_from_elements_at_0_K_eV": {"Cd": -1.57}, "in_equilibrium_with": ["elemental S"], "adds_to_formation_energy_eV": 1.57}, "unpaired_electrons": {"+2": 0, "+1": 1, "0": 0}, "capture_of_a_carrier": {"charge_before": 1, "captures": "hole", "zero_phonon_line_eV": 1.76, "relaxation_energy_eV": 0.4, "mean_phonon_energy_meV": null, "huang_rhys_factor": null, "classical_barrier_to_nonradiative_capture_eV": null, "emission_peak_if_radiative_eV": 1.37, "emission_width_at_300_K_eV": 0.35}}, "structure": {"cell": {"a": 4.141, "c": 13.489}, "sites": [["Cd", "2a", 0, 0, 0], ["Cd", "2b", "1/3", "2/3", 0.2502], ["S", "2a", 0, 0, 0.188], ["S", "2b", "1/3", "2/3", 0.4382]], "relaxed_in": "r²SCAN+rVV10", "starting_structure": "a calculated one from the Alexandria database"}, "ground_state": {"method": "r²SCAN+rVV10", "program": "our DFT code", "energy_above_hull_meV_per_atom": 0, "magnetic_order": "none"}, "notes_on_the_results": {"notes": ["Aligned by the mean electrostatic potential, HSE06's valence-band top lies 0.37 eV below r²SCAN+rVV10's, and its conduction-band bottom 0.26 eV above r²SCAN+rVV10's, whose gap is 1.55 eV with the supercell's settings. Unless it is said below, a deep level stays put while those edges move, so its depth changes by that edge's shift.", "At a charge of +2, it has 4 S at 2.53 Å. At a charge of +1, with one unpaired electron and 33% of the atoms' spin on one Cd, it has 6 S at 2.69 to 3.25 Å and 6 Cd at 2.92 to 3.27 Å. At a charge of 0, it has 6 S at 2.82 to 3.36 Å and 6 Cd at 2.86 to 3.13 Å.", "At a charge of +1 the defect can capture a hole from the valence-band top, which frees 1.76 eV. The atoms then rearrange, by 32.5 amu^½ Å in mass-weighted distance, and give 0.40 eV to phonons, so the emission peaks at 1.37 eV. Of that relaxation, 0.13 eV is the correction for the cell's size, mostly for the ions' polarisation beyond it. The motion and its forces are only those within the cell. An atom moves by 1.5 Å or more, so that distance is too long if a like site lies nearer. By the forces that set off that motion, the phonons' mean energy is 27 meV, and so the Huang–Rhys factor is 15. That makes the band 0.24 eV wide at half its height in the cold, and 0.35 eV at 300 K. The two states' parabolas cross 1.2 eV up, which is the classical barrier to capture without light. Any error in HSE06's gap passes into these energies. One pair of parabolas doesn't describe so long a move, so the phonons' energy, the Huang–Rhys factor and the barrier can't be trusted. In our tests in GaN, this method's emission peaks were 0.15 to 0.9 eV too low.", "No run was made at a negative charge, since the search stops where PBEsol shows no level of the defect's own for more electrons, so such a state isn't ruled out.", "With the Fermi level less than 0.69 eV above the valence-band top its energy is below zero, so it would form until it had pushed the Fermi level back.", "The charge +1 is stable by only 0.11 eV, which is within this method's error, so it may not be stable at all. Each charge's spin was chosen at a k-point that splits degenerate levels, and in PBEsol unless another came close there, so a higher one may be the true one. Only its likeliest places were calculated, so a lower one may have been missed. Only the nearest neighbours are listed, so longer bonds may be left out."]}, "run_times": {"this_property": ["Our DFT code, r²SCAN single point, 2 runs (8 atoms): 5 s (72 k-points) and 13 s (243 k-points) on 4 vCPUs (AMD EPYC).", "Our DFT code, r²SCAN single point with band energies, 3 runs (8 atoms): from 8 s (72 k-points, bands at 46 k-points) to 10 s (147 k-points, bands at 4 k-points) on 4 vCPUs (AMD EPYC), summing to 27 s.", "Our DFT code, HSE06 single point (8 atoms, 72 k-points): 27 s on 16 vCPUs (AMD EPYC).", "Our DFT code, r²SCAN DFPT Γ-point phonons, permittivity and Born charges with their ground state (8 atoms, 98 k-points, 300-point k-mesh for the density and further k-points of its own for the field's response): 65 s on 16 vCPUs (AMD EPYC).", "pydefect, finite-size charge corrections, 10 runs: 2 to 3 s each on 4 vCPUs, summing to 26 s.", "Its runs, timed or not, include those on the perfect crystal, and any on an element, but not those behind its hull of competing phases."]}}